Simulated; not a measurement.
{"formula": "Zr2Ti3Nb2", "space_group": "C2/m", "property": "electric field gradients and quadrupole couplings", "method": {"name": "r²SCAN", "program": "dft", "known_error": "In our tests on 74 crystals, none a known magnet or with a U, 83 quadrupole couplings lay typically 10% from the measured ones, but small ones can be far off, and in four salts with nearly degenerate d orbitals Fe's Mössbauer splittings were mostly 1.6 to 3 times too large."}, "notes": ["The gradients are for atoms at rest. Vzz is the tensor's principal value of largest size. A coupling is the size of eQVzz/h, for the isotope's tabulated quadrupole moment Q (Stone, IAEA, INDC(NDS)-0833, 2021). A site's number counts its element's sites in the structure's order.", "The gradients are those of the magnetic state, whose order, uneven filling of the orbitals or slight distortion can give a site a gradient or an asymmetry that the structure's symmetry forbids. Where it makes a site's atoms differ, the largest is given. An NQR line leaves out the hyperfine field of that order, which would split it.", "The remaining notes are on the crystal's structure and ground state.", "r²SCAN can give a metal moments that are too large, or that the real one lacks, and can choose the wrong order."], "caution": "Some of these results are doubtful; see the notes after them.", "structure": {"cell": {"a": 8.604, "b": 4.72, "c": 7.041, "beta": 110.16}, "sites": [["Zr", "4i", 0.4, 0, 0.2673], ["Ti", "2a", 0, 0, 0], ["Ti", "4i", 0.1298, 0, 0.4235], ["Nb", "4i", 0.3, 0, 0.8292]], "relaxed_in": "r²SCAN", "starting_structure": "a calculated one from the Alexandria database"}, "values": {"sites": {"Zr": {"Vzz_1e21_V_per_m2": 2.87, "asymmetry": 0.71, "isotope": "91Zr", "quadrupole_coupling_size_MHz": 12.2, "highest_NQR_line_MHz": 3.39}, "Ti1": {"Vzz_1e21_V_per_m2": 1.4, "asymmetry": 0.02, "isotope": "49Ti", "quadrupole_coupling_size_MHz": 8.37, "highest_NQR_line_MHz": 1.79}, "Ti2": {"Vzz_1e21_V_per_m2": 0.81, "asymmetry": 0.99, "isotope": "49Ti", "quadrupole_coupling_size_MHz": 4.82, "highest_NQR_line_MHz": 0.925}, "Nb": {"Vzz_1e21_V_per_m2": 1.71, "asymmetry": 0.85, "Vzz_axis": "towards a neighbouring Zr", "isotope": "93Nb", "quadrupole_coupling_size_MHz": 13.2, "highest_NQR_line_MHz": 2.07}}}, "ground_state": {"method": "r²SCAN", "program": "dft", "energy_above_hull_meV_per_atom": 110, "magnetic_order": "ferromagnetic"}, "notes_on_the_results": {"notes": ["By Löwdin's projections, Nb's d orbitals hold 4.62 electrons, and dxy + dx²−y² − (dxz + dyz)/2 − dz² is −0.03, with z along the axis of Vzz. These counts move charge from anions to cations, so they compare only between sites with like neighbours, and to about 0.03 electron. A positive imbalance makes Vzz more positive, but uneven p orbitals, which aren't counted, often outweigh it.", "At Zr, Ti1 and Ti2, a coarser mesh of k-points may change the gradient by up to a quarter, or by 0.04 × 10²¹ V/m² where it is small.", "Where the asymmetry is near 1, Vzz's sign and axis say little."]}, "run_times": {"this_property": ["r²SCAN single point with electric field gradients, 2 runs (7 atoms, spin-polarised): 48 s (1,568 k-points) and 1.9 min (3,179 k-points) on 16 vCPUs.", "r²SCAN single point (7 atoms, 756 k-points, spin-polarised): 39 s on 16 vCPUs (Intel Xeon).", "Together these used 53 vCPU-minutes."]}}